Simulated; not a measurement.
{"formula": "W2MoTe2Se4", "space_group": "P3m1", "property": "orbital make-up of the electronic states", "method": {"name": "r²SCAN+rVV10, with Löwdin's projections of the states", "program": "our DFT code", "known_error": "In our tests on 61 crystals, our DFT code and VASP agreed within 0.05 eV on a centre and 1 point on a share nine times in ten, but another choice of orbitals often changes a share by 10 to 60% of itself, and typically moves a centre by 0.1 eV, or by 0.3 for an early metal's d and 0.7 for a metal's p."}, "notes": ["Our DFT code projects the states on free atoms' orbitals, made orthogonal by Löwdin's method, and our own script averages over energy, so counts and shares are approximate.", "A shell's centre is the mean energy of the middle 80% of its filled states, over all its element's atoms, and its marks are the means around their 10% and 90% points. Its count includes its share of the bonds, so a formally empty shell has one too.", "Energies are from the valence-band top, and states are counted down to −17 eV. A shell may have gaps between its marks, so its centre is a mean and needn't be a level. Weight in a distant band can pull a mark far out, and the centre too.", "The shares of the highest filled and the lowest empty state are means over any states that are degenerate with them. Those within 0.3 eV can differ, since a flatter band nearby can outweigh that state.", "The rest of the states lies in shells that aren't named, such as most elements' outer s, or in no orbital, as between the atoms. Most metals' empty p shells aren't projected on, so their neighbours' counts and shares take in part of that weight.", "These states are calculated without spin–orbit coupling, which would split Se 4p, Te 5p and W 5d, and could mix or swap the make-up of the band edges.", "The remaining notes are on the crystal's structure and ground state.", "The ground state's two gaps alone don't show whether spin–orbit coupling has inverted the bands.", "Without spin–orbit coupling, a narrow gap in r²SCAN+rVV10 of a compound of Sb, Te, Hg or Tl can be too wide as well as too narrow.", "With spin–orbit coupling a gap in r²SCAN+rVV10 is usually too narrow, unless the bands are inverted, so it needn't be nearer the real one than the gap without."], "caution": "The crystal's structure or ground state is in some doubt; see the notes after the results.", "structure": {"cell": {"a": 3.376, "c": 20.868}, "sites": [["W", "1a", 0, 0, 0], ["W", "1b", "1/3", "2/3", 0.33], ["Mo", "1a", 0, 0, 0.6589], ["Te", "1a", 0, 0, 0.2406], ["Te", "1a", 0, 0, 0.4194], ["Se", "1b", "1/3", "2/3", 0.0786], ["Se", "1b", "1/3", "2/3", 0.5805], ["Se", "1b", "1/3", "2/3", 0.7371], ["Se", "1b", "1/3", "2/3", 0.9215]], "relaxed_in": "r²SCAN+rVV10", "starting_structure": "a calculated one from the Alexandria database"}, "values": {"filled_shells": {"W 5d": {"electrons_per_atom": 5.1, "centre_eV": -2.91, "lower_mark_eV": -7.4, "upper_mark_eV": -0.7}, "Mo 4d": {"electrons_per_atom": 5.2, "centre_eV": -3.29, "lower_mark_eV": null, "upper_mark_eV": -1.2}, "Te 5s": {"electrons_per_atom": 1.8, "centre_eV": -11.36, "lower_mark_eV": -13.0, "upper_mark_eV": -5.8}, "Te 5p": {"electrons_per_atom": 4.1, "centre_eV": -3.33, "lower_mark_eV": -6.2, "upper_mark_eV": -0.8}, "Se 4p": {"electrons_per_atom": 4.2, "centre_eV": -3.89, "lower_mark_eV": -6.1, "upper_mark_eV": -1.9}}, "shares_within_0.3_eV_of_the_valence_band_top_percent": {"Te 5p": 50, "W 5d": 42, "Se 4p": 1, "Mo 4d": 1, "the rest": 6}, "shares_within_0.3_eV_of_the_conduction_band_bottom_percent": {"Mo 4d": 81, "Se 4p": 13, "the rest": 5}, "shares_of_the_highest_filled_state_percent": {"W 5d": 78, "Te 5p": 15, "Mo 4d": 1, "Se 4p": 1, "the rest": 6}, "shares_of_the_lowest_empty_state_percent": {"Mo 4d": 82, "Se 4p": 11, "the rest": 7}}, "ground_state": {"method": "r²SCAN+rVV10", "program": "our DFT code", "energy_above_hull_meV_per_atom": 66, "magnetic_order": "none"}, "notes_on_the_results": {"notes": ["Part of Mo 4d lies far down, among the s bands, which pull its lower mark down to −7.7 eV, so that isn't given as a value.", "The remaining notes are on the crystal's structure and ground state.", "Another structure of this formula, one from the Materials Project in space group P-6m2, lies 26 meV per atom below the crystal."]}, "run_times": {"this_property": ["Our DFT code, r²SCAN+rVV10 single point with density of states (9 atoms, 300 k-points, 1,083-point k-mesh for the density of states): 32 s on 16 vCPUs (AMD EPYC)."]}}